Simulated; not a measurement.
{"formula": "YIrF6", "space_group": "R-3", "property": "point defect", "of": {"defect": "interstitial Ir"}, "method": {"name": "r²SCAN supercell at one k-point, searched from several starting structures in PBEsol, corrected for its size, and set against HSE06's band edges", "program": "VASP 6.6.1, with our DFT code for the band edges and the permittivity, and pydefect 0.10.1 for the correction"}, "notes": ["Charges from +3 to +1 were calculated, in a supercell of 48 atoms whose images lie 9.5 Å apart. There, at one mean-value k-point, away from Γ, VASP relaxed seven defect structures with PBEsol, and then, with r²SCAN, the best at each charge that the defect held. A relaxation stops, often at its first step in the second functional, once it is predicted to gain under 4 meV more in the first or 8 meV in the second, and that gain is counted. One that runs out of steps may have up to 50 meV left. The size correction (after Kumagai and Oba) uses a static permittivity of 5.2 to 5.7 by axis.", "The band edges are HSE06's, by our DFT code, 4.5 eV apart. Aligned by the mean electrostatic potential, HSE06's valence-band top lies 1.02 eV below r²SCAN's, and its conduction-band bottom 0.69 eV above r²SCAN's, whose gap is 2.79 eV with the supercell's settings. These values leave out spin–orbit coupling, which narrows the ground state's gap by 0.36 eV. Unless it is said below, a deep level stays put while those edges move, so its depth changes by that edge's shift.", "Each charge's spin was chosen at a k-point that splits degenerate levels, and in PBEsol unless another came close there, so a higher one may be the true one. Only its likeliest places were calculated, so a lower one may have been missed. Only the nearest neighbours are listed, so longer bonds may be left out.", "The remaining notes are on the crystal's structure and ground state.", "In our tests on compounds of Rh, Ir, Pd, Pt or Au with oxygen or a halogen, the gap in r²SCAN was typically 30 to 50% narrower than HSE06's, which may itself be too wide.", "With spin–orbit coupling a gap in r²SCAN is usually too narrow, so it needn't be nearer the real one than the gap without."], "caution": "Some of these results are doubtful; see the notes after them.", "structure": {"cell": {"a": 5.279, "c": 14.838}, "sites": [["Y", "3a", 0, 0, 0], ["Ir", "3b", 0, 0, 0.5], ["F", "18f", 0.0193, 0.3719, 0.2474]], "relaxed_in": "r²SCAN", "starting_structure": "a calculated one from the Alexandria database"}, "values": {"stable_charges": null, "transition_levels": null, "formation_energy_with_fermi_level_at_valence_band_top_eV": null, "formation_energy_with_fermi_level_in_mid_gap_eV": null}, "ground_state": {"method": "r²SCAN", "program": "our DFT code", "energy_above_hull_meV_per_atom": 73, "magnetic_order": "none"}, "notes_on_the_results": {"notes": ["The defect's levels aren't settled, since at a charge of +1 the whole cell rearranged. Started from the same rearrangement, the perfect supercell gains nothing that matters in PBEsol, so the rearrangement is the defect's own, and reaches too far for this cell.", "The study goes on without counting those runs of the defect, so none of the numbers below is settled. That leaves no calculated state at a charge of +1, though one there may be stable. It may lie far lower, so any formation energy below may be far too high, and any charge beyond those that were calculated is a guess. As the Fermi level rises through the gap, the defect's charge goes from +3 to +2, then +1, then 0. (+3/+2) lies 0.10 eV above the valence-band top and 4.40 eV below the conduction-band bottom. (+2/+1) isn't settled: at a charge of +1, a state that holds its electron may be missing. (+1/0) isn't settled: at a charge of +1, a state that holds its electron may be missing. It isn't known whether the defect can turn negative.", "At a charge of +3, it has 6 F at 2.05 Å. At a charge of +2, with one unpaired electron and 71% of the atoms' spin on one Ir, it has 5 F at 2.06 to 2.46 Å, and one F atom has moved 0.8 Å away from it.", "Formation energy, not settled: 8.42 eV with the Fermi level in mid-gap (3.83 eV at the valence-band top and 12.42 eV or less at the conduction-band bottom), under the conditions of growth that favour the defect most, with a chemical potential, counted from the element at 0 K, of 0.00 eV for Ir, in equilibrium with elemental Ir. These energies put the crystal 73 meV per atom above its competing phases of other formulas, so it is taken as level with them, which narrows the chemical potentials' range or fixes them.", "At a charge of +1 at least one starting structure didn't settle, or rearranged the whole cell, and is left out. Where Ir has a partly filled d or f shell, its levels are less sure, since r²SCAN misplaces such a shell. That near the valence-band top, and at so high a charge, (+3/+2) may not lie in the gap at all, given the error of the correction for the cell's size.", "These further numbers aren't settled. A state at a charge of +1 isn't counted, since the whole cell rearranged. If it is counted, then by r²SCAN's own states, at +3, +2 and +1, (+2/+1) lies 0.17 eV above the valence-band top. The formation energy in mid-gap is then 6.35 eV, under the conditions of growth that favour the defect most."], "on_the_method": {"known_error": "This sort of defect wasn't checked systematically, but donors' levels deeper than 0.1 eV were 0.4 eV from measured ones on average, and anion vacancies' 0.6 eV; formation energies were 0.5 eV off for Schottky and Frenkel pairs, nearly all in halides, and a like calculation of neutral oxygen vacancies was 0.8 eV off."}}, "run_times": {"this_property": ["Our DFT code, r²SCAN single point (8 atoms, 98 k-points): 5 s on 4 vCPUs (AMD EPYC).", "Our DFT code, HSE06 single point with band energies (8 atoms, 98 k-points, bands at 3 k-points): 31 s on 16 vCPUs (AMD EPYC).", "Our DFT code, r²SCAN single point with band energies (8 atoms, 196 k-points, bands at 4 k-points): 7 s on 4 vCPUs (AMD EPYC).", "Our DFT code, r²SCAN DFPT Γ-point phonons, permittivity and Born charges with their ground state (8 atoms, 5×5×5 k-mesh, further k-points of its own for the field's response): 17 s on 16 vCPUs (AMD EPYC).", "pydefect, finite-size charge corrections, 10 runs: 2 to 3 s each on 4 vCPUs, summing to 25 s.", "Its runs, timed or not, include those on the perfect crystal, and any on an element, but not those behind its hull of competing phases."]}}